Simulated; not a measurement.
{"formula": "Cs2NpBr4F2", "space_group": "C2/m", "property": "Bader charges", "method": {"name": "r²SCAN+U (U = 1 eV on Np), with Bader's analysis of the density", "program": "our DFT code", "known_error": "In our tests on over 100 crystals, our DFT code's and VASP's mean charges of an element differed by 0.01 e in the median, and by about 0.3 e at most, in perchlorates, where our DFT code's match a calculation with all the electrons."}, "notes": ["A Bader charge is not an oxidation state: in a salt it's usually smaller, and in an alloy it also counts how the atoms share the space.", "Our own script averages the atoms' charges, and gives any maximum of the density on a bond between two like atoms of a non-metal or metalloid to those atoms.", "The values leave out spin–orbit coupling.", "The remaining notes are on the crystal's structure and ground state.", "The ground state's moments on neptunium are the spins alone, without the orbital moments that spin–orbit coupling brings. The real moments on neptunium, and their order, may be quite different, or they may vanish.", "r²SCAN+U can choose the wrong magnetic order, or give one to a crystal that really has none."], "caution": "The crystal's structure or ground state is in some doubt; see the notes after the results.", "structure": {"cell": {"a": 12.498, "b": 8.105, "c": 6.175, "beta": 102.4}, "sites": [["Cs", "4i", 0.3304, 0, 0.6697], ["Np", "2a", 0, 0, 0], ["Br", "8j", 0.1004, 0.2515, 0.7988], ["F", "4i", 0.1351, 0, 0.2668]], "relaxed_in": "r²SCAN+U (U = 1 eV on Np)", "starting_structure": "a calculated one from the Alexandria database"}, "values": {"mean_charges_e": {"Cs": 0.88, "Np": 2.43, "Br": -0.69, "F": -0.72}, "mean_basin_volumes_Å3": {"Cs": 39.8, "Np": 18.7, "Br": 41.7, "F": 19.8}}, "ground_state": {"method": "r²SCAN+U", "program": "our DFT code", "energy_above_hull_meV_per_atom": 30, "magnetic_order": "ferromagnetic", "kind_of_order_is_decided_in_this_method": false}, "notes_on_the_results": {"notes": ["The remaining notes are on the crystal's structure and ground state.", "The magnetic order is undecided, since the lowest states are too close to rank with confidence.", "The gap depends on the order: in r²SCAN+U and on the same k-points, another state, with opposed spins and no net moment, has a gap that is 0.18 eV wider."]}, "run_times": {"this_property": ["Our DFT code, r²SCAN+U single point with Bader charges (9 atoms, 144 k-points, spin-polarised): 44 s on 16 vCPUs (Intel Xeon)."]}}